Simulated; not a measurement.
{"formula": "Pt2Te3", "space_group": "R-3m", "property": "Seebeck coefficient against doping and temperature", "of": {"carriers": "electrons"}, "method": {"name": "Boltzmann equation at a constant relaxation time, on HSE06's bands with spin–orbit coupling, as our own script fitted them to its levels and r²SCAN's", "program": "The DFT code and BoltzTraP2 26.3.1", "known_error": "In our tests on five undoped semimetals at 300 K, it had the wrong sign in two, and missed the measured coefficients by 8 to 79 μV/K, while it gave another, Fe₂VAl, a false gap of about 1 eV. In later tests with the DFT code on ScAs and WSi₂, whose bands overlap by over 1 eV, it had the right signs, and missed their small coefficients by up to 7 μV/K. Our only test on a doped crystal whose bands overlap by over 0.1 eV in r²SCAN was Cu₃SbSe₄, which is really a semiconductor, and there it missed measured coefficients by up to 370 μV/K."}, "notes": ["Each mass is that of one parabolic band with as many electrons and the same conductivity or Seebeck coefficient. Those are of the electrons alone, and count the undoped crystal's own among them.", "The values without an axis are for grains of all orientations side by side.", "While one sign of carrier conducts, the coefficient depends on how the relaxation time changes with energy, and not on its length. The second set of values has scattering in proportion to the density of states, which in doped crystals missed measurements by more, nearly always falling short, and sometimes had the wrong sign. Among undoped semimetals it had the measured sign in CoSi, NbP, NbAs, TaAs and ScAs, but on r²SCAN's bands not in Fe₂VAl.", "Doping only moves the Fermi level in the static crystal's bands, which is crude at 10²¹ per cm³. Phonon drag and polarons are left out, and whether the crystal can be so doped or so heated isn't calculated."], "caution": "Some of these results are doubtful; see the notes after them.", "values": {"seebeck_coefficient_microvolt_per_K": null}, "structure": {"cell": {"a": 4.012, "c": 51.652}, "sites": [["Pt", "6c", 0, 0, 0.0513], ["Pt", "6c", 0, 0, 0.1526], ["Te", "6c", 0, 0, 0.2551], ["Te", "6c", 0, 0, 0.3584], ["Te", "6c", 0, 0, 0.4625]], "relaxed_in": "r²SCAN+rVV10", "starting_structure": "a measured one from the Crystallography Open Database"}, "ground_state": {"method": "r²SCAN+rVV10", "program": "dft", "energy_above_hull_meV_per_atom": 0, "magnetic_order": "none"}, "notes_on_the_results": {"notes": ["The interpolation misses further points by about 20 meV, which is more than our check allows. So the figures are only a guide, and aren't counted as this crystal's values.", "The bands are r²SCAN's, corrected by a fit to HSE06's own levels at 46 k-points. Near the edges the fit misses a point that is left out of it by about 7 meV, on average.", "The bands have an overlap of 2.91 eV, against an overlap of 2.37 eV in r²SCAN with spin–orbit coupling. A narrow gap or an overlap can change much with the method, and these results with it. HSE06 was made self-consistent on a thin k-mesh, which can widen a narrow gap by about 0.05 eV.", "Within 0.3 eV of their bottom, the conduction bands have minima at a point near k = (0.33, 0.32, 0.43) (2 valleys). Here k is in the reciprocal axes of the conventional cell. Valleys with a barrier of under 15 meV between them count as one.", "BoltzTraP2 interpolated the bands from 689 k-points that symmetry leaves distinct, and misses further points in and around the overlap by about 20 meV.", "If the real crystal has a gap, even HSE06 may leave it too narrow or closed, since the structure was relaxed without one, which can move the bonds that set it.", "The undoped crystal's own electrons and holes change the coefficient by 10 μV/K or more up to 10²¹ per cm³ at 300 K, up to 10²¹ at 600 K and up to 10²¹ at 900 K, and the second set's often at heavier doping and lower temperature too. Those values, of which some even have their sign reversed, hang on the overlap, and on giving electrons and holes the same relaxation time.", "The undoped values hang on the overlap, and the coefficient above all on the assumption that electrons and holes have the same relaxation time.", "No doping that was calculated gives the coefficient the carriers' own sign, so they have no power factor."]}, "run_times": {"this_property": ["r²SCAN single point, 2 runs (10 atoms): 3 s (49 k-points) and 20 s (400 k-points) on 4 vCPUs (AMD EPYC).", "r²SCAN single point with band energies (10 atoms, 200 k-points, bands at 111 k-points): 6 s on 16 vCPUs (AMD EPYC).", "r²SCAN+SOC single point with band energies, 13 runs (10 atoms, 200 k-points): from 41 s (bands at 4 k-points) to 3.5 min (bands at 77 k-points) on 16 vCPUs (AMD EPYC), summing to 27 min.", "Gaussian-process model of a hybrid's correction to the bands, 4 runs: 1 s each on 4 vCPUs (Intel Xeon), summing to 4 s.", "HSE06+SOC single point with band energies, 4 runs (10 atoms, 16 k-points, light settings): from 8.5 min (bands at 9 k-points) to 11 min (bands at 12 k-points) on 16 vCPUs, summing to 39 min.", "BoltzTraP2, band interpolation and Boltzmann transport (10 atoms, 20 bands, 689 irreducible k-points): 26 s on 4 vCPUs (Intel Xeon).", "BoltzTraP2, band interpolation and search for valleys (10 atoms, 20 bands, 689 irreducible k-points): 17 s on 4 vCPUs (Intel Xeon).", "Together these used 18 vCPU-hours."]}}